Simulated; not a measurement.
{"material": "amorphous Mg₀.₉Al₀.₁O₀.₆₄N₀.₂₇ on 4H-SiC", "family": "amorphous insulators on GaN and silicon carbide", "design": {"channel": "4H-SiC", "host": "Mg", "guest": "Al", "share": 0.1, "nitrogen": 0.3}, "what": "one periodic stack of partly crystallised Mg₀.₉Al₀.₁O₀.₆₄N₀.₂₇ and 4H-SiC(0001), with two interfaces", "formula": "Al7Mg63C120H24N23O51Si120", "method": "Quenched from the melt with the learned potential PET-MAD, and partly relaxed in r²SCAN with the channel's inner planes held. The barriers use this stack's line-up, HSE06 edges for the channel, and dielectric-dependent PBE0 edges for the vibrating glass. The channel is two mirrored halves, whose backs are capped with hydrogen and face each other across a gap.", "check_against_measurements": {"summary": "Barriers for holes were compared with 18 photoemission values from three groups, mostly of simple oxides on GaN. A change of insulator within one group's values was 0.63 eV off, against 1.03 eV for predicting no change, but among the metal oxides alone it was hardly better than predicting no change. Barriers for electrons failed the same check (1.6 eV off, no better than no change), and oxynitrides, the interface's own dipole and the other properties are unchecked.", "properties": {"barrier for holes": {"bar": "missed, with an error in a change of 0.63 eV, where 0.5 was allowed and predicting no change gives 1.03", "least_change_taken_as_resolved": "0.65 eV"}}, "failed": {"barrier for electrons": "an error in a change of 1.63 eV, against a bar of 0.50 and 1.60 for predicting no change"}}, "known_limit": "Against 12 measured cases on GaN and SiC, ten of this method's conduction edges were within about 0.8 eV, as often high as low. MgO's was about 3 eV too low, and that of an oxide of Al and Ti 1.5 eV too high. So a change in the barrier for electrons between insulators was no better than predicting none.", "caveats": ["By our own rule, a cell is partly crystallised if its cations' strongest Bragg peak is over half a perfect crystal's. Glassy ones have 0.15 to 0.4 of it, and some lie between.", "The hybrid's gaps of these glasses can miss those of real films by about 2 eV either way. Silica's is 9.9 eV against a measured 8.9 (Afanas'ev and Stesmans, 2000), and MgO's barriers on GaN are 2.3 eV for holes and 0.1 for electrons, against a measured 1.2 and 2.8 (Supardan and colleagues, 2019)."], "why_null": "On GaN, this method put the conduction edge about 3 eV too low for MgO, and 1.5 eV too high for an oxide of Al and Ti, so it gives no barrier for electrons for insulators like those.", "quench_ps": 13.8, "partly_crystallised": true, "strongest_bragg_peak_of_the_cations": 0.629, "barriers_ev": {"electrons": null, "holes": 2.008}, "r2scan_gap_at_one_k_point_ev": 0.419, "largest_force_left_ev_angstrom": 0.085, "structure_from_learned_potential": {"lattice_angstrom": [[9.228, 5.328, 0.0], [-9.228, 5.328, 0.0], [0.0, 0.0, 46.954]], "sites_fractional": [["Si", 0.0011, 0.4997, 0.5835], ["Si", 0.1655, 0.8374, 0.5861], ["Si", 0.0038, 0.0067, 0.5833], ["Si", 0.1705, 0.3384, 0.5846], ["Si", 0.333, 0.6675, 0.5834], ["Si", 0.3395, 0.1714, 0.5837], ["Si", 0.5056, 0.5034, 0.587], ["Si", 0.6666, 0.8341, 0.585], ["Si", 0.4988, 0.0001, 0.583], ["Si", 0.6687, 0.3332, 0.5844], ["Si", 0.8334, 0.6691, 0.5837], ["Si", 0.8396, 0.1659, 0.5856], ["C", 0.1662, 0.6692, 0.5709], ["C", 0.3333, 0.0018, 0.5705], ["C", 0.1717, 0.1708, 0.5705], ["C", 0.338, 0.5031, 0.5709], ["C", 0.4996, 0.8343, 0.5703], ["C", 0.5047, 0.3365, 0.5709], ["C", 0.6679, 0.6678, 0.5706], ["C", 0.8352, 0.0006, 0.5702], ["C", 0.6697, 0.1671, 0.5714], ["C", 0.8341, 0.5011, 0.571], ["C", 0.0003, 0.8363, 0.5708], ["C", 0.0017, 0.3346, 0.5703], ["Si", 0.1666, 0.6671, 0.5305], ["Si", 0.3329, 0.0001, 0.5303], ["Si", 0.1675, 0.1675, 0.5303], ["Si", 0.3345, 0.5006, 0.5307], ["Si", 0.4999, 0.8332, 0.5302], ["Si", 0.5009, 0.3342, 0.5305], ["Si", 0.6665, 0.6668, 0.5306], ["Si", 0.8336, 1.0, 0.5304], ["Si", 0.6674, 0.1668, 0.5306], ["Si", 0.833, 0.5, 0.5303], ["Si", 0.9998, 0.8339, 0.5304], ["Si", 0.0003, 0.3334, 0.5304], ["C", 0.1667, 0.5, 0.5167], ["C", 0.3333, 0.8333, 0.5167], ["C", 0.1667, 1.0, 0.5167], ["C", 0.3333, 0.3333, 0.5167], ["C", 0.5, 0.6667, 0.5167], ["C", 0.5, 0.1667, 0.5167], ["C", 0.6667, 0.5, 0.5167], ["C", 0.8333, 0.8333, 0.5167], ["C", 0.6667, 1.0, 0.5167], ["C", 0.8333, 0.3333, 0.5167], ["C", 0.0, 0.6667, 0.5167], ["C", 0.0, 0.1667, 0.5167], ["Si", 0.1667, 0.5, 0.4764], ["Si", 0.3333, 0.8333, 0.4764], ["Si", 0.1667, 1.0, 0.4764], ["Si", 0.3333, 0.3333, 0.4764], ["Si", 0.5, 0.6667, 0.4764], ["Si", 0.5, 0.1667, 0.4764], ["Si", 0.6667, 0.5, 0.4764], ["Si", 0.8333, 0.8333, 0.4764], ["Si", 0.6667, 1.0, 0.4764], ["Si", 0.8333, 0.3333, 0.4764], ["Si", 0.0, 0.6667, 0.4764], ["Si", 0.0, 0.1667, 0.4764], ["C", 0.1667, 0.6667, 0.463], ["C", 0.3333, 0.0, 0.463], ["C", 0.1667, 0.1667, 0.463], ["C", 0.3333, 0.5, 0.463], ["C", 0.5, 0.8333, 0.463], ["C", 0.5, 0.3333, 0.463], ["C", 0.6667, 0.6667, 0.463], ["C", 0.8333, 0.0, 0.463], ["C", 0.6667, 0.1667, 0.463], ["C", 0.8333, 0.5, 0.463], ["C", 0.0, 0.8333, 0.463], ["C", 0.0, 0.3333, 0.463], ["Si", 0.1667, 0.6667, 0.4228], ["Si", 0.3333, 0.0, 0.4228], ["Si", 0.1667, 0.1667, 0.4228], ["Si", 0.3333, 0.5, 0.4228], ["Si", 0.5, 0.8333, 0.4228], ["Si", 0.5, 0.3333, 0.4228], ["Si", 0.6667, 0.6667, 0.4228], ["Si", 0.8333, 0.0, 0.4228], ["Si", 0.6667, 0.1667, 0.4228], ["Si", 0.8333, 0.5, 0.4228], ["Si", 0.0, 0.8333, 0.4228], ["Si", 0.0, 0.3333, 0.4228], ["C", 1.0, 0.5, 0.4095], ["C", 0.1667, 0.8333, 0.4095], ["C", 0.0, 0.0, 0.4095], ["C", 0.1667, 0.3333, 0.4095], ["C", 0.3333, 0.6667, 0.4095], ["C", 0.3333, 0.1667, 0.4095], ["C", 0.5, 0.5, 0.4095], ["C", 0.6667, 0.8333, 0.4095], ["C", 0.5, 1.0, 0.4095], ["C", 0.6667, 0.3333, 0.4095], ["C", 0.8333, 0.6667, 0.4095], ["C", 0.8333, 0.1667, 0.4095], ["Si", 1.0, 0.5, 0.3691], ["Si", 0.1667, 0.8333, 0.3691], ["Si", 0.0, 0.0, 0.3691], ["Si", 0.1667, 0.3333, 0.3691], ["Si", 0.3333, 0.6667, 0.3691], ["Si", 0.3333, 0.1667, 0.3691], ["Si", 0.5, 0.5, 0.3691], ["Si", 0.6667, 0.8333, 0.3691], ["Si", 0.5, 1.0, 0.3691], ["Si", 0.6667, 0.3333, 0.3691], ["Si", 0.8333, 0.6667, 0.3691], ["Si", 0.8333, 0.1667, 0.3691], ["C", 0.1667, 0.6667, 0.3557], ["C", 0.3333, 0.0, 0.3557], ["C", 0.1667, 0.1667, 0.3557], ["C", 0.3333, 0.5, 0.3557], ["C", 0.5, 0.8333, 0.3557], ["C", 0.5, 0.3333, 0.3557], ["C", 0.6667, 0.6667, 0.3557], ["C", 0.8333, 0.0, 0.3557], ["C", 0.6667, 0.1667, 0.3557], ["C", 0.8333, 0.5, 0.3557], ["C", 0.0, 0.8333, 0.3557], ["C", 0.0, 0.3333, 0.3557], ["H", 0.1667, 0.6667, 0.3329], ["H", 0.3333, 0.0, 0.3329], ["H", 0.1667, 0.1667, 0.3329], ["H", 0.3333, 0.5, 0.3329], ["H", 0.5, 0.8333, 0.3329], ["H", 0.5, 0.3333, 0.3329], ["H", 0.6667, 0.6667, 0.3329], ["H", 0.8333, 0.0, 0.3329], ["H", 0.6667, 0.1667, 0.3329], ["H", 0.8333, 0.5, 0.3329], ["H", 0.0, 0.8333, 0.3329], ["H", 0.0, 0.3333, 0.3329], ["Si", 0.9992, 0.5022, 0.9983], ["Si", 0.1677, 0.8323, 0.9992], ["Si", 0.0042, 0.0064, 0.999], ["Si", 0.1675, 0.3371, 0.9995], ["Si", 0.3371, 0.6706, 0.0004], ["Si", 0.3318, 0.1688, 0.9998], ["Si", 0.4997, 0.5038, 1.0], ["Si", 0.6745, 0.8422, 0.9992], ["Si", 0.5018, 0.0034, 0.9967], ["Si", 0.6624, 0.3385, 0.9969], ["Si", 0.8334, 0.6687, 0.0083], ["Si", 0.8353, 0.1715, 0.0003], ["C", 0.1676, 0.6683, 0.0132], ["C", 0.3333, 0.001, 0.0122], ["C", 0.1675, 0.1701, 0.0134], ["C", 0.3332, 0.5026, 0.0137], ["C", 0.5042, 0.8383, 0.0127], ["C", 0.4984, 0.3353, 0.0132], ["C", 0.6676, 0.6712, 0.014], ["C", 0.8384, 0.0059, 0.0135], ["C", 0.6666, 0.1714, 0.0119], ["C", 0.8315, 0.5004, 0.0133], ["C", 0.0024, 0.8371, 0.0126], ["C", 0.0012, 0.337, 0.0133], ["Si", 0.1673, 0.6668, 0.0533], ["Si", 0.3342, 0.0001, 0.0528], ["Si", 0.1668, 0.1678, 0.0535], ["Si", 0.3327, 0.4999, 0.0536], ["Si", 0.5009, 0.835, 0.053], ["Si", 0.4995, 0.333, 0.0532], ["Si", 0.6658, 0.6672, 0.0545], ["Si", 0.8342, 0.0016, 0.0535], ["Si", 0.6659, 0.1672, 0.0526], ["Si", 0.8326, 0.4985, 0.0541], ["Si", 0.0015, 0.835, 0.0542], ["Si", 0.0005, 0.3341, 0.0533], ["C", 0.1667, 0.5, 0.0669], ["C", 0.3333, 0.8333, 0.0669], ["C", 0.1667, 1.0, 0.0669], ["C", 0.3333, 0.3333, 0.0669], ["C", 0.5, 0.6667, 0.0669], ["C", 0.5, 0.1667, 0.0669], ["C", 0.6667, 0.5, 0.0669], ["C", 0.8333, 0.8333, 0.0669], ["C", 0.6667, 1.0, 0.0669], ["C", 0.8333, 0.3333, 0.0669], ["C", 0.0, 0.6667, 0.0669], ["C", 0.0, 0.1667, 0.0669], ["Si", 0.1667, 0.5, 0.1072], ["Si", 0.3333, 0.8333, 0.1072], ["Si", 0.1667, 1.0, 0.1072], ["Si", 0.3333, 0.3333, 0.1072], ["Si", 0.5, 0.6667, 0.1072], ["Si", 0.5, 0.1667, 0.1072], ["Si", 0.6667, 0.5, 0.1072], ["Si", 0.8333, 0.8333, 0.1072], ["Si", 0.6667, 1.0, 0.1072], ["Si", 0.8333, 0.3333, 0.1072], ["Si", 0.0, 0.6667, 0.1072], ["Si", 0.0, 0.1667, 0.1072], ["C", 0.1667, 0.6667, 0.1207], ["C", 0.3333, 0.0, 0.1207], ["C", 0.1667, 0.1667, 0.1207], ["C", 0.3333, 0.5, 0.1207], ["C", 0.5, 0.8333, 0.1207], ["C", 0.5, 0.3333, 0.1207], ["C", 0.6667, 0.6667, 0.1207], ["C", 0.8333, 0.0, 0.1207], ["C", 0.6667, 0.1667, 0.1207], ["C", 0.8333, 0.5, 0.1207], ["C", 0.0, 0.8333, 0.1207], ["C", 0.0, 0.3333, 0.1207], ["Si", 0.1667, 0.6667, 0.1609], ["Si", 0.3333, 0.0, 0.1609], ["Si", 0.1667, 0.1667, 0.1609], ["Si", 0.3333, 0.5, 0.1609], ["Si", 0.5, 0.8333, 0.1609], ["Si", 0.5, 0.3333, 0.1609], ["Si", 0.6667, 0.6667, 0.1609], ["Si", 0.8333, 0.0, 0.1609], ["Si", 0.6667, 0.1667, 0.1609], ["Si", 0.8333, 0.5, 0.1609], ["Si", 0.0, 0.8333, 0.1609], ["Si", 0.0, 0.3333, 0.1609], ["C", 1.0, 0.5, 0.1742], ["C", 0.1667, 0.8333, 0.1742], ["C", 0.0, 0.0, 0.1742], ["C", 0.1667, 0.3333, 0.1742], ["C", 0.3333, 0.6667, 0.1742], ["C", 0.3333, 0.1667, 0.1742], ["C", 0.5, 0.5, 0.1742], ["C", 0.6667, 0.8333, 0.1742], ["C", 0.5, 1.0, 0.1742], ["C", 0.6667, 0.3333, 0.1742], ["C", 0.8333, 0.6667, 0.1742], ["C", 0.8333, 0.1667, 0.1742], ["Si", 1.0, 0.5, 0.2145], ["Si", 0.1667, 0.8333, 0.2145], ["Si", 0.0, 0.0, 0.2145], ["Si", 0.1667, 0.3333, 0.2145], ["Si", 0.3333, 0.6667, 0.2145], ["Si", 0.3333, 0.1667, 0.2145], ["Si", 0.5, 0.5, 0.2145], ["Si", 0.6667, 0.8333, 0.2145], ["Si", 0.5, 1.0, 0.2145], ["Si", 0.6667, 0.3333, 0.2145], ["Si", 0.8333, 0.6667, 0.2145], ["Si", 0.8333, 0.1667, 0.2145], ["C", 0.1667, 0.6667, 0.2279], ["C", 0.3333, 0.0, 0.2279], ["C", 0.1667, 0.1667, 0.2279], ["C", 0.3333, 0.5, 0.2279], ["C", 0.5, 0.8333, 0.2279], ["C", 0.5, 0.3333, 0.2279], ["C", 0.6667, 0.6667, 0.2279], ["C", 0.8333, 0.0, 0.2279], ["C", 0.6667, 0.1667, 0.2279], ["C", 0.8333, 0.5, 0.2279], ["C", 0.0, 0.8333, 0.2279], ["C", 0.0, 0.3333, 0.2279], ["H", 0.1667, 0.6667, 0.2507], ["H", 0.3333, 0.0, 0.2507], ["H", 0.1667, 0.1667, 0.2507], ["H", 0.3333, 0.5, 0.2507], ["H", 0.5, 0.8333, 0.2507], ["H", 0.5, 0.3333, 0.2507], ["H", 0.6667, 0.6667, 0.2507], ["H", 0.8333, 0.0, 0.2507], ["H", 0.6667, 0.1667, 0.2507], ["H", 0.8333, 0.5, 0.2507], ["H", 0.0, 0.8333, 0.2507], ["H", 0.0, 0.3333, 0.2507], ["Al", 0.6498, 0.6827, 0.7727], ["O", 0.3498, 0.5197, 0.6739], ["N", 0.5326, 0.6883, 0.914], ["Mg", 0.3321, 0.5052, 0.9415], ["O", 0.3267, 0.6681, 0.6192], ["Mg", 0.1649, 0.1546, 0.9347], ["N", 0.7064, 0.0088, 0.7223], ["O", 0.8512, 0.8732, 0.6751], ["N", 0.0363, 0.3942, 0.8633], ["O", 0.8777, 0.1543, 0.7765], ["Mg", 0.999, 0.9277, 0.8034], ["Mg", 0.9714, 0.4083, 0.7561], ["Mg", 0.0057, 0.5056, 0.6909], ["O", 0.6315, 0.515, 0.7584], ["O", 0.1905, 0.5512, 0.9147], ["N", 0.1695, 0.3402, 0.6205], ["O", 0.8552, 0.5459, 0.6707], ["O", 0.2301, 0.1807, 0.8608], ["Mg", 0.5537, 0.1565, 0.8121], ["N", 0.5123, 0.5016, 0.6232], ["Mg", 0.8756, 0.2182, 0.8852], ["N", 0.8592, 0.5367, 0.8226], ["O", 0.8383, 0.8304, 0.7719], ["O", 0.3642, 0.5665, 0.8601], ["Mg", 0.6594, 0.0024, 0.6371], ["O", 0.0256, 0.8116, 0.7096], ["O", 0.5091, 0.3092, 0.8127], ["Mg", 0.6792, 0.1867, 0.9471], ["O", 0.0113, 0.0191, 0.6194], ["O", 0.9092, 0.8421, 0.8797], ["Al", 0.0527, 0.247, 0.7968], ["Mg", 0.1838, 0.0266, 0.6397], ["O", 0.7124, 0.1631, 0.8389], ["Mg", 0.6771, 0.4934, 0.6425], ["Mg", 0.5954, 0.357, 0.7307], ["N", 0.5041, 0.5189, 0.9646], ["Mg", 0.815, 0.1735, 0.6923], ["N", 0.1967, 0.9744, 0.7827], ["Mg", 0.3278, 0.8331, 0.6393], ["Mg", 0.0272, 0.0259, 0.8622], ["N", 0.3463, 0.8503, 0.724], ["Mg", 0.3239, 0.6724, 0.694], ["O", 0.339, 0.6734, 0.9651], ["N", 0.2427, 0.3093, 0.7869], ["Mg", 0.4482, 0.8018, 0.7981], ["Mg", 0.7057, 0.1411, 0.7556], ["Al", 0.028, 0.4992, 0.8935], ["Mg", 0.2918, 0.0129, 0.8766], ["Mg", 0.2388, 0.1759, 0.7538], ["N", 0.9924, 0.3248, 0.6717], ["O", 0.7602, 0.3414, 0.7508], ["O", 0.0372, 0.4086, 0.8008], ["Mg", 0.3683, 0.7014, 0.8911], ["O", 0.4091, 0.9038, 0.8884], ["Mg", 0.3326, 0.3381, 0.6401], ["O", 0.0107, 0.6537, 0.8942], ["O", 0.1676, 0.3383, 0.9643], ["Mg", 0.7687, 0.0398, 0.8154], ["N", 0.849, 0.1622, 0.6218], ["Mg", 0.793, 0.5109, 0.7773], ["Mg", 0.4655, 0.4273, 0.788], ["N", 0.6915, 0.846, 0.9634], ["Mg", 0.1659, 0.6592, 0.9473], ["N", 0.1374, 0.4978, 0.7272], ["Mg", 0.2048, 0.8477, 0.6931], ["Mg", 0.1819, 0.6876, 0.745], ["N", 0.1616, 0.8436, 0.6221], ["Mg", 0.8638, 0.006, 0.7487], ["Mg", 0.5073, 0.162, 0.642], ["Mg", 0.8395, 0.8474, 0.6343], ["O", 0.0166, 0.0123, 0.9644], ["Mg", 0.3665, 0.0014, 0.7556], ["O", 0.9968, 0.6337, 0.7633], ["Al", 0.6407, 0.6749, 0.9457], ["O", 0.9745, 0.0859, 0.8218], ["Mg", 0.0271, 0.0002, 0.6956], ["Mg", 0.4588, 0.4974, 0.888], ["Mg", 0.8313, 0.6911, 0.6925], ["O", 0.672, 0.3303, 0.6206], ["N", 0.4813, 0.6861, 0.7661], ["Mg", 0.8847, 0.3653, 0.8332], ["Mg", 0.0022, 0.6627, 0.6391], ["Mg", 0.1648, 0.3437, 0.6959], ["Mg", 0.1627, 0.5018, 0.6406], ["O", 0.1989, 0.9977, 0.9137], ["N", 0.1661, 0.1685, 0.6707], ["Mg", 0.5194, 0.8522, 0.7419], ["N", 0.5011, 0.0035, 0.96], ["Mg", 0.3194, 0.9961, 0.9449], ["Mg", 0.8362, 0.3223, 0.6415], ["Mg", 0.5151, 0.8357, 0.9443], ["Mg", 0.6715, 0.8422, 0.6915], ["Mg", 0.3457, 0.1867, 0.694], ["Mg", 0.9451, 0.7002, 0.8567], ["O", 0.3405, 0.3808, 0.7226], ["O", 0.8395, 0.1707, 0.9647], ["O", 0.536, 0.0172, 0.7798], ["Mg", 0.0013, 0.3338, 0.9425], ["O", 0.6314, 0.6497, 0.7031], ["Mg", 0.2027, 0.5322, 0.8354], ["Mg", 0.491, 0.6669, 0.639], ["O", 0.0873, 0.8833, 0.837], ["Al", 0.0221, 0.1985, 0.6408], ["O", 0.3329, 0.3491, 0.915], ["O", 0.4992, 0.828, 0.6712], ["O", 0.6574, 0.1487, 0.668], ["O", 0.3514, 0.1779, 0.6194], ["Al", 0.2358, 0.8951, 0.816], ["N", 0.6613, 0.8332, 0.6207], ["O", 0.4929, 0.9992, 0.6186], ["O", 0.6124, 0.6079, 0.8079], ["N", 0.6574, 0.3475, 0.9609], ["O", 0.996, 0.4979, 0.6192], ["O", 0.8628, 0.3556, 0.9124], ["O", 0.8367, 0.6695, 0.6197], ["Mg", 0.5055, 0.9961, 0.6927], ["O", 0.3488, 0.0211, 0.672], ["O", 0.1642, 0.8268, 0.9641], ["N", 0.9897, 0.1548, 0.9098], ["Mg", 0.5245, 0.9716, 0.8544], ["O", 0.7964, 0.6721, 0.9309], ["Mg", 0.6591, 0.4836, 0.8325], ["O", 0.5259, 0.368, 0.683], ["N", 0.2499, 0.7303, 0.8146], ["Al", 0.4708, 0.4902, 0.6958], ["Mg", 0.8633, 0.0187, 0.9437], ["O", 0.0513, 0.0536, 0.7358], ["O", 0.3865, 0.0318, 0.8366], ["O", 0.594, 0.8663, 0.8299], ["Mg", 0.2975, 0.4885, 0.7521], ["Mg", 0.0484, 0.6112, 0.8021], ["O", 0.3234, 0.1663, 0.9644], ["Mg", 0.4766, 0.3412, 0.946], ["Mg", 0.1691, 0.3056, 0.8839], ["O", 0.4108, 0.1736, 0.7343], ["Mg", 0.7237, 0.723, 0.8939], ["Mg", 0.0238, 0.8463, 0.7505], ["Mg", 0.297, 0.1921, 0.8216], ["O", 0.1717, 0.6738, 0.6698], ["Mg", 0.5551, 0.6737, 0.8406], ["Mg", 0.0051, 0.8181, 0.9146], ["O", 0.6332, 0.5722, 0.8658], ["Mg", 0.8295, 0.4993, 0.9388], ["N", 0.9897, 0.5012, 0.963]]}, "structure_after_r2scan": {"lattice_angstrom": [[9.228, 5.328, 0.0], [-9.228, 5.328, 0.0], [0.0, 0.0, 46.954]], "sites_fractional": [["Si", 0.999, 0.4964, 0.5833], ["Si", 0.1632, 0.8335, 0.5859], ["Si", 0.0015, 0.0037, 0.5829], ["Si", 0.168, 0.335, 0.5846], ["Si", 0.3308, 0.6646, 0.5834], ["Si", 0.3372, 0.1678, 0.5836], ["Si", 0.5033, 0.4999, 0.5868], ["Si", 0.6642, 0.8307, 0.5849], ["Si", 0.4964, 0.9966, 0.5829], ["Si", 0.6664, 0.3294, 0.5841], ["Si", 0.832, 0.6657, 0.5833], ["Si", 0.8371, 0.1631, 0.5851], ["C", 0.1645, 0.6661, 0.571], ["C", 0.3314, 0.9988, 0.5706], ["C", 0.1699, 0.168, 0.5706], ["C", 0.336, 0.5004, 0.5711], ["C", 0.4976, 0.8314, 0.5703], ["C", 0.5024, 0.3335, 0.571], ["C", 0.6662, 0.6649, 0.5707], ["C", 0.8331, 0.9978, 0.5702], ["C", 0.6673, 0.1639, 0.5713], ["C", 0.8323, 0.4979, 0.571], ["C", 0.9987, 0.8338, 0.5708], ["C", 1.0, 0.332, 0.5702], ["Si", 0.1663, 0.6667, 0.5305], ["Si", 0.3325, 0.9995, 0.5303], ["Si", 0.1673, 0.167, 0.5302], ["Si", 0.3342, 0.5001, 0.5307], ["Si", 0.4996, 0.8327, 0.5302], ["Si", 0.5005, 0.3337, 0.5305], ["Si", 0.6662, 0.6663, 0.5305], ["Si", 0.8331, 0.9994, 0.5303], ["Si", 0.667, 0.1662, 0.5305], ["Si", 0.8327, 0.4993, 0.5302], ["Si", 0.9996, 0.8335, 0.5303], ["Si", 0.0, 0.333, 0.5303], ["C", 0.1667, 0.5, 0.5167], ["C", 0.3333, 0.8333, 0.5167], ["C", 0.1667, 1.0, 0.5167], ["C", 0.3333, 0.3333, 0.5167], ["C", 0.5, 0.6667, 0.5167], ["C", 0.5, 0.1667, 0.5167], ["C", 0.6667, 0.5, 0.5167], ["C", 0.8333, 0.8333, 0.5167], ["C", 0.6667, 1.0, 0.5167], ["C", 0.8333, 0.3333, 0.5167], ["C", 0.0, 0.6667, 0.5167], ["C", 0.0, 0.1667, 0.5167], ["Si", 0.1667, 0.5, 0.4764], ["Si", 0.3333, 0.8333, 0.4764], ["Si", 0.1667, 1.0, 0.4764], ["Si", 0.3333, 0.3333, 0.4764], ["Si", 0.5, 0.6667, 0.4764], ["Si", 0.5, 0.1667, 0.4764], ["Si", 0.6667, 0.5, 0.4764], ["Si", 0.8333, 0.8333, 0.4764], ["Si", 0.6667, 1.0, 0.4764], ["Si", 0.8333, 0.3333, 0.4764], ["Si", 0.0, 0.6667, 0.4764], ["Si", 0.0, 0.1667, 0.4764], ["C", 0.1667, 0.6667, 0.463], ["C", 0.3333, 0.0, 0.463], ["C", 0.1667, 0.1667, 0.463], ["C", 0.3333, 0.5, 0.463], ["C", 0.5, 0.8333, 0.463], ["C", 0.5, 0.3333, 0.463], ["C", 0.6667, 0.6667, 0.463], ["C", 0.8333, 0.0, 0.463], ["C", 0.6667, 0.1667, 0.463], ["C", 0.8333, 0.5, 0.463], ["C", 0.0, 0.8333, 0.463], ["C", 0.0, 0.3333, 0.463], ["Si", 0.1667, 0.6667, 0.4228], ["Si", 0.3333, 0.0, 0.4228], ["Si", 0.1667, 0.1667, 0.4228], ["Si", 0.3333, 0.5, 0.4228], ["Si", 0.5, 0.8333, 0.4228], ["Si", 0.5, 0.3333, 0.4228], ["Si", 0.6667, 0.6667, 0.4228], ["Si", 0.8333, 0.0, 0.4228], ["Si", 0.6667, 0.1667, 0.4228], ["Si", 0.8333, 0.5, 0.4228], ["Si", 0.0, 0.8333, 0.4228], ["Si", 0.0, 0.3333, 0.4228], ["C", 1.0, 0.5, 0.4095], ["C", 0.1667, 0.8333, 0.4095], ["C", 0.0, 0.0, 0.4095], ["C", 0.1667, 0.3333, 0.4095], ["C", 0.3333, 0.6667, 0.4095], ["C", 0.3333, 0.1667, 0.4095], ["C", 0.5, 0.5, 0.4095], ["C", 0.6667, 0.8333, 0.4095], ["C", 0.5, 1.0, 0.4095], ["C", 0.6667, 0.3333, 0.4095], ["C", 0.8333, 0.6667, 0.4095], ["C", 0.8333, 0.1667, 0.4095], ["Si", 1.0, 0.5, 0.3691], ["Si", 0.1667, 0.8333, 0.3691], ["Si", 0.0, 0.0, 0.3691], ["Si", 0.1667, 0.3333, 0.3691], ["Si", 0.3333, 0.6667, 0.3691], ["Si", 0.3333, 0.1667, 0.3691], ["Si", 0.5, 0.5, 0.3691], ["Si", 0.6667, 0.8333, 0.3691], ["Si", 0.5, 1.0, 0.3691], ["Si", 0.6667, 0.3333, 0.3691], ["Si", 0.8333, 0.6667, 0.3691], ["Si", 0.8333, 0.1667, 0.3691], ["C", 0.1667, 0.6667, 0.3557], ["C", 0.3333, 0.0, 0.3557], ["C", 0.1667, 0.1667, 0.3557], ["C", 0.3333, 0.5, 0.3557], ["C", 0.5, 0.8333, 0.3557], ["C", 0.5, 0.3333, 0.3557], ["C", 0.6667, 0.6667, 0.3557], ["C", 0.8333, 0.0, 0.3557], ["C", 0.6667, 0.1667, 0.3557], ["C", 0.8333, 0.5, 0.3557], ["C", 0.0, 0.8333, 0.3557], ["C", 0.0, 0.3333, 0.3557], ["H", 0.1667, 0.6667, 0.3329], ["H", 0.3333, 0.0, 0.3329], ["H", 0.1667, 0.1667, 0.3329], ["H", 0.3333, 0.5, 0.3329], ["H", 0.5, 0.8333, 0.3329], ["H", 0.5, 0.3333, 0.3329], ["H", 0.6667, 0.6667, 0.3329], ["H", 0.8333, 0.0, 0.3329], ["H", 0.6667, 0.1667, 0.3329], ["H", 0.8333, 0.5, 0.3329], ["H", 0.0, 0.8333, 0.3329], ["H", 0.0, 0.3333, 0.3329], ["Si", 0.997, 0.5, 0.9984], ["Si", 0.1658, 0.8294, 0.9992], ["Si", 0.0028, 0.0034, 0.9989], ["Si", 0.1658, 0.3335, 0.9994], ["Si", 0.3351, 0.6676, 0.0002], ["Si", 0.3297, 0.1653, 0.9997], ["Si", 0.4982, 0.501, 0.9997], ["Si", 0.6724, 0.8385, 0.9986], ["Si", 0.5004, 0.0004, 0.9962], ["Si", 0.6622, 0.3364, 0.9966], ["Si", 0.8324, 0.6666, 0.0076], ["Si", 0.8346, 0.1674, 0.0002], ["C", 0.1664, 0.6658, 0.0131], ["C", 0.3323, 0.9989, 0.0119], ["C", 0.1664, 0.1676, 0.0132], ["C", 0.3317, 0.5001, 0.0133], ["C", 0.5024, 0.8354, 0.0122], ["C", 0.4972, 0.3327, 0.0127], ["C", 0.6663, 0.6685, 0.0136], ["C", 0.8365, 0.0022, 0.0132], ["C", 0.6663, 0.1688, 0.0114], ["C", 0.8304, 0.4987, 0.0132], ["C", 0.0012, 0.8349, 0.0126], ["C", 0.9998, 0.3343, 0.013], ["Si", 0.1671, 0.6664, 0.0533], ["Si", 0.334, 0.9996, 0.0528], ["Si", 0.1665, 0.1673, 0.0534], ["Si", 0.3324, 0.4994, 0.0534], ["Si", 0.5006, 0.8346, 0.0528], ["Si", 0.4992, 0.3325, 0.053], ["Si", 0.6658, 0.6668, 0.0543], ["Si", 0.8339, 0.0008, 0.0534], ["Si", 0.6658, 0.1667, 0.0525], ["Si", 0.8323, 0.4985, 0.054], ["Si", 0.0009, 0.8343, 0.0542], ["Si", 0.0004, 0.3337, 0.0532], ["C", 0.1667, 0.5, 0.0669], ["C", 0.3333, 0.8333, 0.0669], ["C", 0.1667, 1.0, 0.0669], ["C", 0.3333, 0.3333, 0.0669], ["C", 0.5, 0.6667, 0.0669], ["C", 0.5, 0.1667, 0.0669], ["C", 0.6667, 0.5, 0.0669], ["C", 0.8333, 0.8333, 0.0669], ["C", 0.6667, 1.0, 0.0669], ["C", 0.8333, 0.3333, 0.0669], ["C", 0.0, 0.6667, 0.0669], ["C", 0.0, 0.1667, 0.0669], ["Si", 0.1667, 0.5, 0.1072], ["Si", 0.3333, 0.8333, 0.1072], ["Si", 0.1667, 1.0, 0.1072], ["Si", 0.3333, 0.3333, 0.1072], ["Si", 0.5, 0.6667, 0.1072], ["Si", 0.5, 0.1667, 0.1072], ["Si", 0.6667, 0.5, 0.1072], ["Si", 0.8333, 0.8333, 0.1072], ["Si", 0.6667, 1.0, 0.1072], ["Si", 0.8333, 0.3333, 0.1072], ["Si", 0.0, 0.6667, 0.1072], ["Si", 0.0, 0.1667, 0.1072], ["C", 0.1667, 0.6667, 0.1207], ["C", 0.3333, 0.0, 0.1207], ["C", 0.1667, 0.1667, 0.1207], ["C", 0.3333, 0.5, 0.1207], ["C", 0.5, 0.8333, 0.1207], ["C", 0.5, 0.3333, 0.1207], ["C", 0.6667, 0.6667, 0.1207], ["C", 0.8333, 0.0, 0.1207], ["C", 0.6667, 0.1667, 0.1207], ["C", 0.8333, 0.5, 0.1207], ["C", 0.0, 0.8333, 0.1207], ["C", 0.0, 0.3333, 0.1207], ["Si", 0.1667, 0.6667, 0.1609], ["Si", 0.3333, 0.0, 0.1609], ["Si", 0.1667, 0.1667, 0.1609], ["Si", 0.3333, 0.5, 0.1609], ["Si", 0.5, 0.8333, 0.1609], ["Si", 0.5, 0.3333, 0.1609], ["Si", 0.6667, 0.6667, 0.1609], ["Si", 0.8333, 0.0, 0.1609], ["Si", 0.6667, 0.1667, 0.1609], ["Si", 0.8333, 0.5, 0.1609], ["Si", 0.0, 0.8333, 0.1609], ["Si", 0.0, 0.3333, 0.1609], ["C", 1.0, 0.5, 0.1742], ["C", 0.1667, 0.8333, 0.1742], ["C", 0.0, 0.0, 0.1742], ["C", 0.1667, 0.3333, 0.1742], ["C", 0.3333, 0.6667, 0.1742], ["C", 0.3333, 0.1667, 0.1742], ["C", 0.5, 0.5, 0.1742], ["C", 0.6667, 0.8333, 0.1742], ["C", 0.5, 1.0, 0.1742], ["C", 0.6667, 0.3333, 0.1742], ["C", 0.8333, 0.6667, 0.1742], ["C", 0.8333, 0.1667, 0.1742], ["Si", 1.0, 0.5, 0.2145], ["Si", 0.1667, 0.8333, 0.2145], ["Si", 0.0, 0.0, 0.2145], ["Si", 0.1667, 0.3333, 0.2145], ["Si", 0.3333, 0.6667, 0.2145], ["Si", 0.3333, 0.1667, 0.2145], ["Si", 0.5, 0.5, 0.2145], ["Si", 0.6667, 0.8333, 0.2145], ["Si", 0.5, 1.0, 0.2145], ["Si", 0.6667, 0.3333, 0.2145], ["Si", 0.8333, 0.6667, 0.2145], ["Si", 0.8333, 0.1667, 0.2145], ["C", 0.1667, 0.6667, 0.2279], ["C", 0.3333, 0.0, 0.2279], ["C", 0.1667, 0.1667, 0.2279], ["C", 0.3333, 0.5, 0.2279], ["C", 0.5, 0.8333, 0.2279], ["C", 0.5, 0.3333, 0.2279], ["C", 0.6667, 0.6667, 0.2279], ["C", 0.8333, 0.0, 0.2279], ["C", 0.6667, 0.1667, 0.2279], ["C", 0.8333, 0.5, 0.2279], ["C", 0.0, 0.8333, 0.2279], ["C", 0.0, 0.3333, 0.2279], ["H", 0.1667, 0.6667, 0.2507], ["H", 0.3333, 0.0, 0.2507], ["H", 0.1667, 0.1667, 0.2507], ["H", 0.3333, 0.5, 0.2507], ["H", 0.5, 0.8333, 0.2507], ["H", 0.5, 0.3333, 0.2507], ["H", 0.6667, 0.6667, 0.2507], ["H", 0.8333, 0.0, 0.2507], ["H", 0.6667, 0.1667, 0.2507], ["H", 0.8333, 0.5, 0.2507], ["H", 0.0, 0.8333, 0.2507], ["H", 0.0, 0.3333, 0.2507], ["Al", 0.6393, 0.6551, 0.7725], ["O", 0.3426, 0.5039, 0.6752], ["N", 0.5283, 0.6783, 0.9129], ["Mg", 0.3261, 0.4953, 0.9421], ["O", 0.3236, 0.6636, 0.6193], ["Mg", 0.1611, 0.1423, 0.9342], ["N", 0.7014, 0.9941, 0.7221], ["O", 0.8449, 0.8593, 0.6748], ["N", 0.0313, 0.3797, 0.8627], ["O", 0.8591, 0.1137, 0.7786], ["Mg", 0.9862, 0.8963, 0.8051], ["Mg", 0.9702, 0.4091, 0.7569], ["Mg", 0.0019, 0.4962, 0.692], ["O", 0.619, 0.4862, 0.7583], ["O", 0.1821, 0.5345, 0.9148], ["N", 0.1658, 0.3345, 0.6206], ["O", 0.849, 0.5331, 0.6704], ["O", 0.2182, 0.1438, 0.8595], ["Mg", 0.5435, 0.1308, 0.8138], ["N", 0.5086, 0.4964, 0.6234], ["Mg", 0.869, 0.2003, 0.8845], ["N", 0.8272, 0.4903, 0.8226], ["O", 0.8276, 0.8024, 0.7726], ["O", 0.3494, 0.5343, 0.8596], ["Mg", 0.6577, 0.9991, 0.6366], ["O", 0.0158, 0.7948, 0.7096], ["O", 0.4864, 0.2744, 0.8129], ["Mg", 0.6808, 0.1831, 0.9473], ["O", 0.0075, 0.0154, 0.6192], ["O", 0.9076, 0.8216, 0.8769], ["Al", 0.0367, 0.2171, 0.7965], ["Mg", 0.1782, 0.0186, 0.6393], ["O", 0.7045, 0.1345, 0.8412], ["Mg", 0.6771, 0.4903, 0.6407], ["Mg", 0.5893, 0.3361, 0.7287], ["N", 0.5002, 0.5127, 0.964], ["Mg", 0.8084, 0.1633, 0.6929], ["N", 0.1932, 0.9654, 0.7837], ["Mg", 0.3239, 0.8274, 0.6402], ["Mg", 0.0114, 0.0222, 0.8686], ["N", 0.3386, 0.835, 0.726], ["Mg", 0.3121, 0.6547, 0.6961], ["O", 0.3356, 0.6676, 0.9645], ["N", 0.229, 0.2894, 0.7866], ["Mg", 0.4509, 0.7837, 0.7971], ["Mg", 0.704, 0.123, 0.7565], ["Al", 0.0197, 0.4788, 0.8937], ["Mg", 0.2823, 0.9946, 0.8759], ["Mg", 0.2284, 0.1602, 0.7527], ["N", 0.9861, 0.3141, 0.6723], ["O", 0.7571, 0.3214, 0.7492], ["O", 0.018, 0.3757, 0.8005], ["Mg", 0.356, 0.6771, 0.8908], ["O", 0.3939, 0.877, 0.8888], ["Mg", 0.3285, 0.3318, 0.64], ["O", 0.9879, 0.624, 0.8956], ["O", 0.1638, 0.3318, 0.964], ["Mg", 0.7617, 0.0125, 0.817], ["N", 0.8457, 0.1594, 0.6215], ["Mg", 0.7766, 0.4786, 0.7777], ["Mg", 0.4521, 0.3957, 0.7871], ["N", 0.6862, 0.8398, 0.9625], ["Mg", 0.1632, 0.6541, 0.9472], ["N", 0.1359, 0.4931, 0.7286], ["Mg", 0.198, 0.8305, 0.6951], ["Mg", 0.1929, 0.6773, 0.7537], ["N", 0.158, 0.8367, 0.6222], ["Mg", 0.8502, 0.9766, 0.7492], ["Mg", 0.5038, 0.1545, 0.6419], ["Mg", 0.8367, 0.841, 0.6338], ["O", 0.0141, 0.0085, 0.9642], ["Mg", 0.3638, 0.9903, 0.7563], ["O", 0.9829, 0.615, 0.7651], ["Al", 0.6365, 0.6688, 0.9454], ["O", 0.9684, 0.0604, 0.8231], ["Mg", 0.0194, 0.985, 0.6957], ["Mg", 0.46, 0.4874, 0.8892], ["Mg", 0.823, 0.676, 0.6925], ["O", 0.6687, 0.3238, 0.6205], ["N", 0.4799, 0.6703, 0.7647], ["Mg", 0.8741, 0.3374, 0.8328], ["Mg", 0.9991, 0.6558, 0.6392], ["Mg", 0.1589, 0.3296, 0.6956], ["Mg", 0.1592, 0.4969, 0.6405], ["O", 0.1922, 0.9819, 0.9132], ["N", 0.1604, 0.1555, 0.6711], ["Mg", 0.5158, 0.837, 0.7411], ["N", 0.4994, 0.0, 0.9592], ["Mg", 0.3154, 0.9896, 0.9452], ["Mg", 0.8335, 0.3188, 0.6418], ["Mg", 0.5096, 0.8296, 0.9437], ["Mg", 0.6645, 0.8281, 0.691], ["Mg", 0.3371, 0.1693, 0.6939], ["Mg", 0.9107, 0.6565, 0.8574], ["O", 0.3286, 0.3618, 0.7236], ["O", 0.8397, 0.1642, 0.9643], ["O", 0.5325, 0.0019, 0.7806], ["Mg", 0.9986, 0.3332, 0.9445], ["O", 0.6242, 0.6361, 0.7035], ["Mg", 0.1913, 0.5028, 0.8307], ["Mg", 0.4866, 0.6611, 0.6391], ["O", 0.0571, 0.7937, 0.83], ["Al", 0.0158, 0.1897, 0.6398], ["O", 0.3268, 0.336, 0.9142], ["O", 0.4883, 0.8115, 0.6725], ["O", 0.6503, 0.1361, 0.6686], ["O", 0.3475, 0.1714, 0.6197], ["Al", 0.2316, 0.8659, 0.8132], ["N", 0.6578, 0.8281, 0.6208], ["O", 0.4894, 0.9932, 0.6187], ["O", 0.5921, 0.5754, 0.8077], ["N", 0.6579, 0.3447, 0.9603], ["O", 0.9931, 0.4926, 0.6192], ["O", 0.8577, 0.3326, 0.913], ["O", 0.8351, 0.6645, 0.6194], ["Mg", 0.4983, 0.9819, 0.6931], ["O", 0.3419, 0.0041, 0.6726], ["O", 0.1617, 0.8211, 0.9641], ["N", 0.9822, 0.1241, 0.9058], ["Mg", 0.5177, 0.9464, 0.8558], ["O", 0.7916, 0.6679, 0.9299], ["Mg", 0.6331, 0.4483, 0.8328], ["O", 0.5202, 0.3519, 0.6857], ["N", 0.2406, 0.6986, 0.8052], ["Al", 0.4629, 0.4744, 0.6974], ["Mg", 0.8596, 0.0101, 0.9434], ["O", 0.0393, 0.0314, 0.7363], ["O", 0.3738, 0.9907, 0.8366], ["O", 0.5838, 0.8398, 0.8309], ["Mg", 0.2882, 0.4705, 0.7528], ["Mg", 0.0232, 0.6107, 0.806], ["O", 0.3199, 0.16, 0.964], ["Mg", 0.4747, 0.3342, 0.9469], ["Mg", 0.1733, 0.3009, 0.8816], ["O", 0.4025, 0.1566, 0.7342], ["Mg", 0.7218, 0.7179, 0.8933], ["Mg", 0.0159, 0.826, 0.7508], ["Mg", 0.2716, 0.1593, 0.8186], ["O", 0.1658, 0.661, 0.6704], ["Mg", 0.5423, 0.6464, 0.8404], ["Mg", 0.9992, 0.8024, 0.9136], ["O", 0.6323, 0.557, 0.8661], ["Mg", 0.8291, 0.496, 0.938], ["N", 0.9863, 0.4982, 0.9629]]}, "definitions": "The barrier for holes is the channel's valence edge less the insulator's, and that for electrons is the insulator's conduction edge less the channel's. By our own rule, the glass's valence edge passes over one filled level for every 20 anions, which in oxides usually puts it 0.2 to 0.7 eV under the highest, and with nitrogen can put it further. Its conduction edge passes over up to as many empty levels that are spread over fewer than ten atoms.", "run_times": ["r²SCAN and HSE06 on the channel's crystal (8 atoms): 8 s on 16 vCPUs (Intel Xeon).", "melt, quench and vibrations of the glass with PET-MAD, 6 runs (134 atoms): 2,423 to 3,754 s each on 4 vCPUs (AMD EPYC).", "r²SCAN relaxation of the glass in the DFT code, 6 runs (134 atoms): 87 to 410 s each on 16 vCPUs (AMD EPYC, Intel Xeon).", "levels of the glass in the DFT code, once with HSE06 and twice with dielectric-dependent PBE0, 6 runs (134 atoms): 438 to 1,055 s each on 16 vCPUs (Intel Xeon).", "melt and quench of the insulator on the channel with PET-MAD, 10 runs (312 atoms): 592 to 1,809 s each on 16 vCPUs (AMD EPYC, Intel Xeon).", "r²SCAN relaxation of the stack in the DFT code, 10 runs (408 atoms): 209 to 446 s each on 16 vCPUs (AMD EPYC, Intel Xeon)."]}